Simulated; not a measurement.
{"formula": "CsCoAmS3", "space_group": "Cmcm", "property": "orbital make-up of the electronic states", "method": {"name": "r²SCAN+rVV10, with Löwdin's projections of the states", "program": "our DFT code", "known_error": "In our tests on 61 crystals, our DFT code and VASP agreed within 0.05 eV on a centre and 1 point on a share nine times in ten, but another choice of orbitals often changes a share by 10 to 60% of itself, and typically moves a centre by 0.1 eV, or by 0.3 for an early metal's d and 0.7 for a metal's p."}, "notes": ["Our DFT code projects the states on free atoms' orbitals, made orthogonal by Löwdin's method, and our own script averages over energy, so counts and shares are approximate.", "A shell's centre is the mean energy of the middle 80% of its filled states, over all its element's atoms, and its marks are the means around their 10% and 90% points. Its count includes its share of the bonds, so a formally empty shell has one too.", "Energies are from the Fermi level, and states are counted down to −12 eV, or −17 for Cs 5p, Am 6d and S 3p. A shell may have gaps between its marks, so its centre is a mean and needn't be a level. Weight in a distant band can pull a mark far out, and the centre too.", "In reality the 5f states of Am are much changed by spin–orbit coupling and by correlation, which are left out, so their figures are only a rough guide.", "Densities of states are of both spins, and are converged to about 5%, except beside narrow peaks and in dips. Those at the Fermi level are averaged over about 0.1 eV, so beside a steep edge they take in its tail.", "The empty d shell of Cs isn't projected on, though those of Ca, Sr and Ba are. So the other atoms' figures take in part of that weight, and can read up to about a fifth higher than they would beside one of those three.", "The rest of the states lies in shells that aren't named, such as most elements' outer s, or in no orbital, as between the atoms. Most metals' empty p shells aren't projected on, so their neighbours' counts and shares take in part of that weight.", "The d shell of Am is wide enough to take in part of the neighbours' states, so its weight in the filled states and at the Fermi level can be too high.", "These states are calculated without spin–orbit coupling, which would split Cs 5p.", "The remaining notes are on the crystal's structure and ground state.", "Nearly all the compounds of Am from which the hull is built are copies of like elements' compounds, so a missing competing phase is likelier than usual.", "A partly filled 5f shell has several states in r²SCAN, and a calculation can end in one that is up to 0.1 eV per atom above the lowest, with another gap and another ranking of the magnetic orders. In our tests against measurement, r²SCAN bound trivalent americium too weakly, by about 0.8 eV for each Am atom, and tetravalent by 0.4. So it can make americium divalent where it really isn't.", "The ground state's moments on americium are the spins alone, without the orbital moments that spin–orbit coupling brings. In trivalent americium, the usual kind, the orbital moment cancels the spin, so americium may really have no moment.", "r²SCAN puts the filled 5f levels of americium too high and the empty ones too low, which can close a gap.", "Without a U, r²SCAN+rVV10 can turn an insulating sulfide or selenide with moments into a metal, as r²SCAN did GaV₄S₈ in our tests, though most such metals had no gap in HSE06 either.", "r²SCAN+rVV10 can give a metal moments that are too large, or that the real one lacks, and can choose the wrong order."], "caution": "The crystal's structure or ground state is in some doubt; see the notes after the results.", "structure": {"cell": {"a": 3.991, "b": 15.152, "c": 10.565}, "sites": [["Cs", "4c", 0, 0.2638, 0.25], ["Co", "4c", 0, 0.5364, 0.25], ["Am", "4a", 0, 0, 0], ["S", "4c", 0, 0.9509, 0.25], ["S", "8f", 0, 0.3852, 0.5672]], "relaxed_in": "r²SCAN+rVV10", "starting_structure": "a guess, made by putting other elements into another crystal's structure, with its cell estimated from like compounds, by learned potentials and a fit to DFT's volumes"}, "values": {"filled_shells": {"Cs 5p": {"electrons_per_atom": 6.0, "centre_eV": -8.58, "lower_mark_eV": -9.0, "upper_mark_eV": -8.2}, "Co 3d": {"electrons_per_atom": 7.4, "centre_eV": -2.75, "lower_mark_eV": -4.6, "upper_mark_eV": -0.8}, "Am 6d": {"electrons_per_atom": 2.2, "centre_eV": null, "lower_mark_eV": null, "upper_mark_eV": -1.6}, "Am 5f": {"electrons_per_atom": 6.4, "centre_eV": -0.85, "lower_mark_eV": -2.0, "upper_mark_eV": -0.4}, "S 3p": {"electrons_per_atom": 4.7, "centre_eV": -2.94, "lower_mark_eV": -4.6, "upper_mark_eV": -1.3}}, "states_at_the_fermi_level_per_eV_per_atom": 0.39, "mean_states_per_eV_per_atom_in_ranges_from_the_fermi_level": {"−1.5 to 0 eV": 1.15, "−0.3 to 0 eV": 0.37, "0 to 0.3 eV": 0.37, "0 to 1.5 eV": 0.39}, "shares_at_the_fermi_level_percent": {"Am 5f": 55, "Co 3d": 22, "S 3p": 16, "Am 6d": 4, "the rest": 3}, "states_at_the_fermi_level_per_eV_per_atom_of_its_element": {"Co 3d": 0.52, "Am 6d": 0.093, "Am 5f": 1.3, "S 3p": 0.12}}, "ground_state": {"method": "r²SCAN+rVV10", "program": "our DFT code", "energy_above_hull_meV_per_atom": 0, "magnetic_order": "antiferromagnetic", "kind_of_order_is_decided_in_this_method": false}, "repeats": [{"of": "the analysis of the shells", "report": ["Where the record gives no value, any figure that this repeat has for it isn't a value either.", "Our own script projected VASP's r²SCAN+rVV10 states of our DFT code's structure on free atoms' orbitals, made orthogonal by Löwdin's method, so counts and shares are approximate.", "Filled states per atom, of the shells that this analysis covers, with their centre, and in brackets their mean energies around the 10% and the 90% mark: Cs 5p, 6.0 electrons at −8.63 eV (−9.03 to −8.18); Co 3d, 7.4 electrons at −2.76 eV (−4.66 to −0.83); Am 6d, 2.2 electrons at −5.30 eV (−12.87 to −1.62); Am 5f, 6.4 electrons at −0.86 eV (−2.03 to −0.39); S 3p, 4.7 electrons at −3.01 eV (−4.65 to −1.32).", "Energies are from the Fermi level, and states are counted down to −12 eV, or −17 for Cs 5p, Am 6d and S 3p. A shell may have gaps between its marks, and a little weight in a distant band can pull either one far out. The d shell of Am is wide enough to take in part of its neighbours' states, so its count can be too high.", "In reality the 5f states of Am are much changed by spin–orbit coupling and by correlation, which are left out, so their figures are only a rough guide."]}, {"of": "the analysis of the Fermi level", "report": ["Where the record gives no value, any figure that this repeat has for it isn't a value either.", "Our own script projected VASP's r²SCAN+rVV10 states of our DFT code's structure on free atoms' orbitals, made orthogonal by Löwdin's method, so counts and shares are approximate.", "States at the Fermi level, per eV and per atom of each element: Co 3d 0.497, Am 6d 0.088, Am 5f 1.411 and S 3p 0.117. So the states there are 21% Co 3d, 4% Am 6d, 58% Am 5f, 15% S 3p and 3% in other orbitals. The d shell of Am is wide enough to take in part of its neighbours' states, so its share can be too high.", "All the states, of both spins, per eV and atom: 0.403 at the Fermi level. Below it they average 0.360 over 0.3 eV and 1.135 over 1.5 eV, and above it 0.373 and 0.392.", "Within 1.5 eV of the Fermi level, and averaged over about 0.1 eV, that density is highest (1.93) at −0.70 eV, and stays above half of that from −1.33 to −0.53 eV. It is lowest (0.21) at +0.55 eV.", "The empty d shell of Cs isn't projected on, though those of Ca, Sr and Ba are. So the other atoms' figures take in part of that weight, and can read up to about a fifth higher than they would beside one of those three.", "In reality the 5f states of Am are much changed by spin–orbit coupling and by correlation, which are left out, so their figures are only a rough guide."]}], "notes_on_the_results": {"notes": ["Part of Am 6d lies far down, among the s bands, which pull its lower mark down to −12.8 eV, and can pull its centre too, which comes out at −5.22 eV, so neither is given as a value.", "Within 1.5 eV of the Fermi level the density of states, per eV and atom and averaged over about 0.1 eV, is highest (1.98) at −0.95 eV. It stays above half of that from −1.33 to −0.53 eV. Within 1.5 eV of the Fermi level it is lowest (0.20) at +0.55 eV.", "The remaining notes are on the crystal's structure and ground state.", "The magnetic order is undecided, since the lowest states are too close to rank with confidence.", "Spin–orbit coupling takes the ground state's density of states at the Fermi level from 0.39 to 0.49 per eV per atom."]}, "run_times": {"this_property": ["Our DFT code, r²SCAN+rVV10 single point with density of states (24 atoms, 108 k-points, 595-point k-mesh for the density of states, spin-polarised): 6.3 min on 16 vCPUs (Intel Xeon)."]}}